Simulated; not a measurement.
{"formula": "Ra3PbS4", "space_group": "Pmmm", "property": "refractive index and optical absorption", "method": {"name": "r²SCAN with spin–orbit coupling, by independent particles, with the shift that would give HSE06's gap without the coupling, and without excitons, local fields or phonons", "program": "dft", "known_error": "In our tests it missed 15 measured gaps of compounds of Tl, Pb or Bi by 0.4 eV on average, mostly too low, and eight refractive indices were 4% too high."}, "notes": ["Each transition is smeared by 0.1 eV, which limits how well an onset is placed.", "The remaining notes are on the crystal's structure and ground state.", "Nearly all the compounds of Ra from which the hull is built are copies of like elements' compounds, so a missing competing phase is likelier than usual.", "The gap in r²SCAN+rVV10 is typically 20 to 30% too narrow, by our tests.", "With spin–orbit coupling a gap in r²SCAN+rVV10 is usually too narrow, so it needn't be nearer the real one than the gap without."], "structure": {"cell": {"a": 4.543, "b": 6.443, "c": 9.108}, "sites": [["Ra", "1a", 0, 0, 0], ["Ra", "2t", 0.5, 0.5, 0.2568], ["Pb", "1c", 0, 0, 0.5], ["S", "1e", 0, 0.5, 0], ["S", "1g", 0, 0.5, 0.5], ["S", "2s", 0.5, 0, 0.2663]], "relaxed_in": "r²SCAN+rVV10", "starting_structure": "a guess, made by putting other elements into another crystal's structure, with its cell estimated from like compounds, by learned potentials and a fit to DFT's volumes"}, "values": {"refractive_index_at_long_wavelengths": 2.43, "electronic_permittivity": 5.89, "refractive_index_at_589_nm": 2.77, "refractive_index_at_589_nm_by_polarisation": {"along a": 2.67, "along b": 3.03, "along c": 2.59}, "birefringence_at_long_wavelengths": 0.126, "birefringence_at_589_nm": 0.435, "abbe_number": null, "onset_of_direct_absorption_at_1_per_μm_eV": 2.31, "onset_above_band_gap_eV": 0.1, "onset_of_direct_absorption_at_10_per_μm_eV": 2.49, "direct_absorption_at_589_nm_per_μm": 0, "efficiency_of_an_ideal_solar_cell_0.5_μm_thick_by_direct_absorption_percent": 15.6}, "ground_state": {"method": "r²SCAN+rVV10", "program": "dft", "energy_above_hull_meV_per_atom": 32, "magnetic_order": "none"}, "notes_on_the_results": {"notes": ["Every transition is moved up by 0.36 eV, which without the coupling would make the least direct gap 2.73 eV, as in HSE06. The coupling narrows r²SCAN's least direct gap by 0.46 eV, to 1.92 eV, which the shift makes 2.27 eV. It narrows r²SCAN's band gap by 0.52 eV, and the same change turns the 2.73 eV in HSE06 into 2.21 eV.", "Some polarisation reaches 1 per μm at 2.27 eV, and at 2.40 eV all of them do, a spread of 0.12 eV. By axis, it is first reached at 2.39 eV along a, 2.27 eV along b and 2.40 eV along c.", "Up to 9 eV, the mean ε₂, smoothed by 0.1 eV, has peaks of 3.5 at 2.6 eV, 6.4 at 4.8 eV and 5.3 at 7.4 eV.", "The mean index rises by 0.4718 from 656 to 486 nm, for an Abbe number of 3.8, which doesn't count, since the crystal absorbs at or near those wavelengths.", "Sunlight (AM1.5G) offers 10.4 mA/cm² above the band gap of 2.21 eV, of which a film 500 nm thick on a mirror, with no reflection at its front, absorbs 8.9 by direct transitions. With only the radiative loss of a perfect absorber with that gap, a film's efficiency would be 15.6%.", "Without the coupling, by the same functional and shift, absorption would reach 1 per μm at 2.73 eV, which is at its band gap of 2.73 eV; the spread between polarisations would be 0.56 eV; the index at 589 nm would be 2.58; a film's efficiency would be 8.0%."]}, "run_times": {"this_property": ["r²SCAN single point, 2 runs (8 atoms): 18 s (36 k-points) and 38 s (140 k-points) on 4 vCPUs (Intel Xeon).", "r²SCAN single point with band energies, 3 runs (8 atoms, 36 k-points): from 16 s (bands at 10 k-points) to 59 s (bands at 80 k-points) on 4 vCPUs (Intel Xeon), summing to 1.7 min.", "HSE06 single point with band energies (8 atoms, 32 k-points, bands at 2 k-points): 15 s on 16 vCPUs (Intel Xeon).", "r²SCAN+SOC single point with band energies (8 atoms, 36 k-points, with a search for the band edges over many further k-points): 4.1 min on 16 vCPUs (Intel Xeon).", "r²SCAN+SOC single point with independent-particle optics (8 atoms, 108 k-points, 2,916-point k-mesh for the optics, 124 empty bands): 51 min on 32 vCPUs (Intel Xeon).", "r²SCAN single point with independent-particle optics (8 atoms, 108 k-points, 2,916-point k-mesh for the optics, 62 empty bands): 3.2 min on 16 vCPUs (Intel Xeon).", "r²SCAN single point with independent-particle optics (8 atoms, 72 k-points, 62 empty bands, k·p interpolation between the k-points): 7.2 min on 4 vCPUs (Intel Xeon).", "Together these used 30 vCPU-hours."]}}